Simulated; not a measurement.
{"formula": "C10H18N8O14U", "space_group": "P-1", "property": "orbital make-up of the electronic states", "method": {"name": "r²SCAN+rVV10, with Löwdin's projections of the states", "program": "our DFT code", "known_error": "In our tests on 61 crystals, our DFT code and VASP agreed within 0.05 eV on a centre and 1 point on a share nine times in ten, but another choice of orbitals often changes a share by 10 to 60% of itself, and typically moves a centre by 0.1 eV, or by 0.3 for an early metal's d and 0.7 for a metal's p."}, "notes": ["Our DFT code projects the states on free atoms' orbitals, made orthogonal by Löwdin's method, and our own script averages over energy, so counts and shares are approximate.", "A shell's centre is the mean energy of the middle 80% of its filled states, over all its element's atoms, and its marks are the means around their 10% and 90% points. Its count includes its share of the bonds, so a formally empty shell has one too.", "Energies are from the valence-band top, and states are counted down to −12 eV. A shell may have gaps between its marks, so its centre is a mean and needn't be a level. Weight in a distant band can pull a mark far out, and the centre too.", "In reality the 5f states of U are much changed by spin–orbit coupling and by correlation, which are left out, so their figures are only a rough guide.", "The shares of the highest filled and the lowest empty state are means over any states that are degenerate with them. Those within 0.3 eV can differ, since a flatter band nearby can outweigh that state.", "The rest of the states lies in shells that aren't named, such as most elements' outer s, or in no orbital, as between the atoms. Most metals' empty p shells aren't projected on, so their neighbours' counts and shares take in part of that weight.", "The d shell of U is wide enough to take in part of the neighbours' states, so its weight in the filled states can be too high.", "The remaining notes are on the crystal's structure and ground state.", "In a crystal of molecules, the gap in r²SCAN+rVV10 was typically 35 to 45% narrower than by G₀W₀ in our tests.", "With spin–orbit coupling a gap in r²SCAN+rVV10 is usually too narrow, so it needn't be nearer the real one than the gap without."], "caution": "Some of these results are doubtful; see the notes after them.", "values": {"filled_shells": {"U 6d": {"electrons_per_atom": 1.7, "centre_eV": -4.04, "lower_mark_eV": -8.8, "upper_mark_eV": -2.0}, "U 5f": {"electrons_per_atom": 2.6, "centre_eV": -2.02, "lower_mark_eV": -4.1, "upper_mark_eV": -1.0}, "C 2p": {"electrons_per_atom": 2.9, "centre_eV": -4.79, "lower_mark_eV": -8.8, "upper_mark_eV": -0.8}, "O 2p": {"electrons_per_atom": 4.4, "centre_eV": -3.14, "lower_mark_eV": -8.2, "upper_mark_eV": -0.8}, "N 2p": {"electrons_per_atom": 2.5, "centre_eV": -6.66, "lower_mark_eV": -9.8, "upper_mark_eV": -1.9}, "H 1s": {"electrons_per_atom": 0.7, "centre_eV": -5.59, "lower_mark_eV": -10.4, "upper_mark_eV": -3.1}}, "shares_within_0.3_eV_of_the_valence_band_top_percent": {"O 2p": 66, "C 2p": 30, "N 2p": 2, "U 5f": 1, "the rest": 1}, "shares_within_0.3_eV_of_the_conduction_band_bottom_percent": {"U 5f": 96, "O 2p": 2, "N 2p": 1, "the rest": 1}, "shares_of_the_highest_filled_state_percent": {"O 2p": 81, "C 2p": 15, "U 5f": 2, "N 2p": 1, "the rest": 1}, "shares_of_the_lowest_empty_state_percent": {"U 5f": 97, "O 2p": 1, "the rest": 1}}, "structure": {"cell": {"a": 7.981, "b": 8.262, "c": 8.458, "alpha": 91.32, "beta": 98.99, "gamma": 111.52}, "sites": [["U", "1a", 0, 0, 0], ["C", "2i", 0.027, 0.5907, 0.3], ["C", "2i", 0.0428, 0.2536, 0.5255], ["C", "2i", 0.2013, 0.3592, 0.6212], ["C", "2i", 0.2793, 0.5788, 0.8602], ["C", "2i", 0.2921, 0.812, 0.477], ["O", "2i", 0.0906, 0.8951, 0.1508], ["O", "2i", 0.1325, 0.2806, 0.1563], ["O", "2i", 0.2011, 0.9391, 0.826], ["O", "2i", 0.3203, 0.1855, 0.9679], ["O", "2i", 0.3497, 0.2445, 0.3265], ["O", "2i", 0.3693, 0.5041, 0.2663], ["O", "2i", 0.4913, 0.0956, 0.8396], ["N", "2i", 0.0972, 0.7116, 0.4243], ["N", "2i", 0.1538, 0.4551, 0.729], ["N", "2i", 0.2896, 0.3436, 0.2528], ["N", "2i", 0.3447, 0.075, 0.8762], ["H", "2i", 0.0174, 0.1597, 0.4255], ["H", "2i", 0.1051, 0.5416, 0.2327], ["H", "2i", 0.2031, 0.6382, 0.921], ["H", "2i", 0.3171, 0.8499, 0.605], ["H", "2i", 0.3425, 0.3783, 0.6215], ["H", "2i", 0.3407, 0.5097, 0.9441], ["H", "2i", 0.3311, 0.9274, 0.41], ["H", "2i", 0.3682, 0.7317, 0.4528], ["H", "2i", 0.3857, 0.6796, 0.8124]], "relaxed_in": "r²SCAN+rVV10", "starting_structure": "a measured one from the Crystallography Open Database"}, "ground_state": {"method": "r²SCAN+rVV10", "program": "our DFT code", "energy_above_hull_meV_per_atom": 487, "magnetic_order": "none"}, "notes_on_the_results": {"notes": ["What a shell has below the lowest energy that is counted, as in the 2s bands of N, O and F, is left out, so its count can be short. That limit may run through a band here, so the marks and centres of H 1s may depend on it."]}, "run_times": {"this_property": ["Our DFT code, r²SCAN+rVV10 single point with density of states (51 atoms, 48 k-points, 448-point k-mesh for the density of states): 2.2 min on 16 vCPUs (AMD EPYC)."]}}